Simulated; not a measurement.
{"fragment": "BC", "formula": "BC", "face": "C54-TiSi₂(111)", "about": "Part of a survey of atoms and small clusters of C, B, Si and P, some with N or O, which a precursor or co-reactant might leave in the thermal atomic layer deposition of TiSi2 on itself. The slab was cut from the crystal at rev-vdW-DF2's lattice (a = 4.805, b = 8.267, c = 8.541 Å), and is 6.9 Å thick, with its lowest 42% of atoms held and Si outermost. In rev-vdW-DF2 it had the lowest surface energy of 26 endings of 9 low-index faces that aren't polar, each in its smallest cell, at chemical potentials midway between those of the film's equilibria with its two neighbouring solids. In rev-vdW-DF2's tests of this slab with Cl, CO and an adatom, a finer k-mesh than the energies' moved an energy of adsorption by up to 0.01 eV (1.1%), a wider cell (where the site was the same) by 0.006 eV (0.5%), and more held layers by 0.04 eV (3.5%), where the percentages are of those energies' mean size. The film is taken to be this form of the crystal, though it may grow in another, or be amorphous.", "method": "Plane-wave PAW DFT. rev-vdW-DF2 made the structures and vibrations, from starts that learned potentials proposed, and r²SCAN+rVV10, optB88-vdW and RPBE are single points on those structures. optB88-vdW is close kin to rev-vdW-DF2, so their agreement shows little, and RPBE has no dispersion, so it binds large fragments too weakly. A star marks what is adsorbed. Each fragment is alone in its cell on a clean face, where a film that grows is crowded and rough. Energies are electronic, with no zero-point energy unless they say so. The slab is Ti24Si48, with its lowest 30 atoms held, in a cell of 1.36 nm² by 20 Å, with a dipole correction. Its k-mesh is 2×2 shifted for structures and 3×3 for energies, which are extrapolated from a Gaussian smearing of 0.2 eV. Each energy had a search for lower electronic states. rev-vdW-DF2's also tested for a magnet, and the other methods have spin only where it found one. Free molecules and solids were relaxed in rev-vdW-DF2 too, in cells and meshes of their own, and each method has one cutoff for them and the slab. Atoms count as bonded within 1.22 times the sum of their covalent radii plus 0.1 Å, and hollows of different stacking aren't told apart. Wavenumbers are with the slab held still, so by the reduced mass the stretch of a bond to one of its atoms is too low, by up to about half where that atom is much the lighter.", "search": "The learned potential PET-MAD relaxed 40 starts, which were made by docking it at random sites. It then tried 16 changes to the lowest. Another learned potential relaxed 48 more starts. DFT relaxed 5 of the proposed structures.", "known_errors": ["Against 9 binding energies of H, O and small molecules on Ru, Rh and Ir, derived from measurements, the mean absolute error was 0.33 eV (29% of the mean size) in rev-vdW-DF2, 0.49 (43%) in r²SCAN+rVV10, 0.33 (29%) in optB88-vdW and 0.29 (25%) in RPBE. In rev-vdW-DF2, all of them were too strong. RPBE's error is mostly that of NH₃ and two alkanes, which it binds too weakly or not at all. In rev-vdW-DF2, 7 differences between them of over 0.2 eV (0.61 on average) were 25% off, and 100% had the right sign. So rev-vdW-DF2 missed our pass mark (0.2 eV and 25%, with differences under 50% off and 85% right in sign). Trends between faces are barely tested. No measured case had a halogen, a precursor or a large ligand, or was on Mo or a compound.", "No measured case had B, Si, P, a bare cluster or a C–C scission, and the error in an energy of formation grows with each atom.", "A random 75 early fragments were searched again, about three times as hard and from another seed. In rev-vdW-DF2 that found a state over 0.1 eV lower (3% of a mean formation energy) in 6 of them, by at most 0.8 eV. The larger ones among them had had about 50 to 65 starts on PET-MAD, where later ones have 112."], "formation_energy_eV": {"reaction": "BH3(g) + CH4(g) → BC* + 3.5 H2(g)", "rev-vdW-DF2": 0.37, "r²SCAN+rVV10": 0.69, "optB88-vdW": 0.52, "RPBE": 0.99, "range": "0.62 eV, 96% of their mean size (0.32 eV without RPBE)", "signs": "agree"}, "in_rev-vdW-DF2": {"bonded": "B to 3 Si and 2 Ti; C to 2 Si and 2 Ti", "bonds_to_the_slab_Å": {"B1–Si(s)": [2.16, 2.3, 2.51], "B1–Ti(s)": [2.29, 2.29], "C2–Si(s)": [1.89, 1.9], "C2–Ti(s)": [2.28, 2.37]}, "own_bonds_Å": {"B1–C2": 1.54}, "bader_charge_e": -2.37, "bader_charges_e": {"B1": 0.03, "C2": -2.41}, "work_function_eV": {"clean": 4.68, "with_it": 4.7}, "d_band_centre_of_the_bonded_atoms_when_clean_eV": 1.1, "largest_move_of_a_slab_atom_Å": 0.49, "wavenumbers_cm-1": "316 368 437 479 684 975", "poses_and_their_eV_above_it_on_the_structures_mesh": [["B to 3 Si and 2 Ti; C to 2 Si and 2 Ti", 0.0], ["B to 2 Si and 2 Ti; C to 2 Si and 2 Ti", 0.42], ["B to 2 Si and 2 Ti; C to 2 Si and 2 Ti", 0.46], ["B to 2 Si and 2 Ti; C to 1 Si and 2 Ti", 0.46], ["B to 2 Si and 3 Ti; C to 2 Si and 2 Ti", 0.49]], "structure_Å": "B1 0.00 0.00 0.05; C2 -1.54 0.08 0.09; Ti(s) -0.81 0.70 -1.98; Ti(s) 2.06 -0.08 -0.96; Si(s) -1.75 -1.66 -0.63; Si(s) 0.85 2.11 -0.29; Si(s) 0.75 -2.03 0.11; Ti(s) -3.66 -0.06 -0.96; Si(s) -2.21 1.85 0.18"}, "run_times": ["a search for a fragment's poses with the learned potential PET-MAD (74 atoms): 163 s on 16 vCPUs (Intel Xeon).", "relaxations with a learned potential, and not DFT (74 atoms): 7 s on one shared H100.", "rev-vdW-DF2 relaxation of a slab, 6 runs (72 to 74 atoms): 25 to 191 s each on 16 vCPUs (AMD EPYC, Intel Xeon).", "rev-vdW-DF2 single point on a slab, with a search for lower electronic states, 3 runs (72 to 74 atoms): 29 to 251 s each on 16 vCPUs (AMD EPYC).", "r²SCAN+rVV10 single point on a slab, with a search for lower electronic states, 2 runs (72 to 74 atoms): 87 to 90 s each on 16 vCPUs (AMD EPYC).", "optB88-vdW single point on a slab, with a search for lower electronic states, 2 runs (72 to 74 atoms): 30 to 41 s each on 16 vCPUs (AMD EPYC).", "RPBE single point on a slab, with a search for lower electronic states, 2 runs (72 to 74 atoms): 27 to 97 s each on 16 vCPUs (AMD EPYC, Intel Xeon).", "rev-vdW-DF2 force constants of an adsorbate by finite differences in the DFT code (74 atoms): 216 s on 16 vCPUs (Intel Xeon)."]}